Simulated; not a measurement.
{"formula": "Bi2Te3", "space_group": "C2/m", "property": "point defect", "of": {"defect": "N on Te's site", "site": ["Te", "4i", 0.1737, 0, 0.1364]}, "method": {"name": "r²SCAN+rVV10 supercell at one k-point, searched from several starting structures in PBEsol, corrected for its size, and set against HSE06's band edges", "program": "VASP 6.6.1, with our DFT code for the band edges and the permittivity, and pydefect 0.10.1 for the correction", "known_error": "Twenty-four acceptors' levels were 0.26 eV from measured ones on average, and mostly too deep; formation energies were 0.5 eV off for Schottky and Frenkel pairs, nearly all in halides, and a like calculation of neutral oxygen vacancies was 0.8 eV off."}, "notes": ["Only the nearest neighbours are listed, so longer bonds may be left out.", "The remaining notes are on the crystal's structure and ground state.", "Without spin–orbit coupling, the gap in r²SCAN+rVV10 of a compound of Pb, Bi or Po can be far wider than the real one, as it is in PbTe and Bi₂Te₃.", "With spin–orbit coupling a gap in r²SCAN+rVV10 is usually too narrow, so it needn't be nearer the real one than the gap without."], "caution": "Some of these results are doubtful; see the notes after them.", "values": {"stable_charges": null, "transition_levels": null, "formation_energy_with_fermi_level_at_valence_band_top_eV": null, "formation_energy_with_fermi_level_in_mid_gap_eV": null}, "structure": {"cell": {"a": 15.743, "b": 4.322, "c": 10.221, "beta": 94.42}, "sites": [["Bi", "4i", 0.0225, 0, 0.2891], ["Bi", "4i", 0.2319, 0, 0.6937], ["Te", "4i", 0.1737, 0, 0.1364], ["Te", "4i", 0.3641, 0, 0.5049], ["Te", "4i", 0.4288, 0, 0.1387]], "relaxed_in": "r²SCAN+rVV10", "starting_structure": "a calculated one from the Materials Cloud three-dimensional crystals database, as copied in the data set Massive Atomic Diversity"}, "ground_state": {"method": "r²SCAN+rVV10", "program": "our DFT code", "energy_above_hull_meV_per_atom": 66, "magnetic_order": "none"}, "notes_on_the_results": {"notes": ["Charges from +3 to −1 were calculated, in a supercell of 50 atoms whose images lie 10.2 Å apart. There, at one mean-value k-point, away from Γ, VASP relaxed 16 defect structures with PBEsol, and then, with r²SCAN+rVV10, the best at each charge that the defect held. A relaxation stops, often at its first step in the second functional, once it is predicted to gain under 4 meV more in the first or 8 meV in the second, and that gain is counted. One that runs out of steps may have up to 50 meV left. The size correction (after Kumagai and Oba) uses a static permittivity of 20 to 104 by axis, from our DFT code's perturbation theory with r²SCAN. That functional gives this crystal a direct gap of only 0.52 eV, so the permittivity is a rough one, from a coarse k-mesh that avoids the points of high symmetry. Of three sites it is on the one that is lowest at a charge of −1, by 0.01 and 0.56 eV in PBEsol. Its other charges were started only there, and on another site its levels may differ.", "The band edges are HSE06's, by our DFT code, 0.5 eV apart. Aligned by the mean electrostatic potential, HSE06's valence-band top lies 0.17 eV below r²SCAN+rVV10's, and its conduction-band bottom 0.04 eV above r²SCAN+rVV10's, whose gap is 0.33 eV with the supercell's settings. Spin–orbit coupling is left out, and may narrow that gap by up to about 1 eV. Unless it is said below, a deep level stays put while those edges move, so its depth changes by that edge's shift.", "The defect's levels aren't settled, since at a charge of +3 the whole cell rearranged. Started from the same rearrangement, the perfect supercell gains nothing that matters in PBEsol, so the rearrangement is the defect's own, and reaches too far for this cell.", "The study goes on without counting those runs of the defect, so none of the numbers below is settled. As the Fermi level rises through the gap, the defect's charge goes from +1 to −1. (+1/−1) lies 0.39 eV above the valence-band top and 0.14 eV below the conduction-band bottom. It takes more than one electron at once (negative U), and there the charge 0 lies 0.14 eV higher by a hydrogen-like estimate. A missing state could only deepen the acceptor level.", "At a charge of −1, it has 3 Bi at 2.24 Å, where Te had 3 Bi at 2.95 to 3.08 Å, and lies 0.8 Å off the site. At a charge of +1, it has 3 Bi at 2.20 to 2.25 Å, where Te had 3 Bi at 2.95 to 3.08 Å, and lies 0.9 Å off the site, and one Te atom has moved 0.9 Å towards the defect's site.", "Formation energy, not settled: 3.09 eV with the Fermi level in mid-gap (2.82 eV at the valence-band top and 3.07 eV at the conduction-band bottom), under the conditions of growth that favour the defect most, with chemical potentials, counted from the elements at 0 K, of −1.03 eV for N and −0.02 eV for Te, in equilibrium with N₂ gas at 1000 K and 1 bar and solid Bi₈Te₉ from the Materials Project. These energies put the crystal 5 meV per atom above its competing phases of other formulas, which is within the functional's error, so it is taken as level with them, which narrows the chemical potentials' range or fixes them.", "At a charge of +3 at least one starting structure didn't settle, or rearranged the whole cell, and is left out.", "These further numbers aren't settled. Another state at a charge of +3 isn't counted, since the whole cell rearranged. If it is counted, then by r²SCAN+rVV10's own states, at +3, +2, +1, 0 and −1, (+3/+1) lies 0.25 eV below the conduction-band bottom. The formation energy in mid-gap is then 3.04 eV, under the conditions of growth that favour the defect most.", "The remaining notes are on the crystal's structure and ground state.", "The crystal lies 66 meV per atom above another structure of this formula, a measured one (COD 9012064) in space group R-3m."]}, "run_times": {"this_property": ["Our DFT code, r²SCAN single point, 2 runs (10 atoms): 9 s (36 k-points) and 16 s (120 k-points) on 4 vCPUs (AMD EPYC).", "Our DFT code, r²SCAN single point with band energies, 3 runs (10 atoms, 81 k-points): from 9 s (bands at 47 k-points) to 14 s (bands at 132 k-points) on 16 vCPUs, summing to 35 s.", "Our DFT code, r²SCAN single point with band energies, 2 runs (10 atoms): 14 s (60 k-points, bands at 4 k-points) and 16 s (81 k-points, bands at 20 k-points) on 4 vCPUs (AMD EPYC).", "Our DFT code, HSE06 single point with band energies (10 atoms, 60 k-points, bands at 8 k-points): 5.0 min on 16 vCPUs (Intel Xeon).", "Our DFT code, r²SCAN DFPT permittivity and Born charges with their ground state (10 atoms, 30 k-points): 2.4 min on 16 vCPUs (AMD EPYC).", "Our DFT code, r²SCAN DFPT Γ-point phonons with their ground state (10 atoms, 30 k-points): 7.5 min on 16 vCPUs (AMD EPYC).", "pydefect, finite-size charge corrections, 18 runs: 2 to 3 s each on 4 vCPUs, summing to 40 s.", "Its runs, timed or not, include those on the perfect crystal, and any on an element, but not those behind its hull of competing phases."]}}